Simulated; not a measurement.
{"formula": "CaInNbO5", "space_group": "C2/c", "property": "spin–orbit splittings at the band edges", "method": {"name": "r²SCAN with spin–orbit coupling", "program": "dft", "known_error": "In our tests on 11 semiconductors with no atom heavier than tellurium, r²SCAN's split-off energies were typically 5% under the measured ones (in Carrier and Wei, arXiv:cond-mat/0403409), while its gaps are usually too narrow, and its spin splittings have had only one test against measurement (Sakano et al., arXiv:1205.3005)."}, "notes": ["The bands, and so the gap, were made self-consistent with spin–orbit coupling, with no atom moved.", "The crystal has an inversion, which with time reversal keeps every level twofold, so no band's spins are split.", "Coordinates of k are in the reciprocal axes of the conventional cell.", "The remaining notes are on the crystal's structure and ground state.", "In a wide-gap oxide of Ti, V, Nb, Ta, Mo or W, the gap in r²SCAN is typically 0 to 15% below the measured edge of absorption, by our tests."], "caution": "The crystal's structure or ground state is in some doubt; see the notes after the results.", "values": {"r²SCAN_gap_without_the_coupling_eV": 3.18, "r²SCAN_gap_with_the_coupling_eV": 3.18, "valence_top_at": "near k = (0.5, 0, 0)", "conduction_bottom_at": "Γ", "valence_spin_splitting_meV": 0, "valence_spin_splitting_coefficient_α_eV_Å": 0, "conduction_spin_splitting_meV": 0, "conduction_spin_splitting_coefficient_α_eV_Å": 0}, "structure": {"cell": {"a": 7.721, "b": 9.15, "c": 7.783, "beta": 118.81}, "sites": [["Ca", "4e", 0, 0.3047, 0.25], ["In", "4e", 0, 0.663, 0.25], ["Nb", "4a", 0, 0, 0], ["O", "4e", 0, 0.0415, 0.25], ["O", "8f", 0.0144, 0.2178, 0.5366], ["O", "8f", 0.2092, 0.498, 0.8632]], "relaxed_in": "r²SCAN", "starting_structure": "a guess, made by putting other elements into a known structure and scaling its cell"}, "ground_state": {"method": "r²SCAN", "program": "dft", "energy_above_hull_meV_per_atom": 144, "magnetic_order": "none"}, "notes_on_the_results": {"notes": ["Without the coupling, neither edge is a threefold level that lies clear of the other bands, so no split-off energy is given.", "The remaining notes are on the crystal's structure and ground state.", "The crystal's relaxation moved far from the starting structure."]}, "run_times": {"this_property": ["r²SCAN+SOC single point with band energies (16 atoms, 36 k-points, with a search for the band edges over many further k-points): 16 s on 16 vCPUs (AMD EPYC)."]}}